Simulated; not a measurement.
{"formula": "Fe3RhO", "space_group": "Pm-3m", "property": "plasma frequency and Fermi velocity", "method": {"name": "r²SCAN", "program": "The DFT code and BoltzTraP2 26.3.1", "known_error": "In our tests on 28 metals, its plasma frequencies missed the measured ones by 13% in the median and were mostly too high, most of all in the magnets Fe and FeSn, at 1.7 and 2.6 times the measured."}, "notes": ["BoltzTraP2 interpolated the bands from 140 irreducible k-points. The sums over the Fermi surface are at 300 K, without spin–orbit coupling. The plasma frequency is Drude's, unscreened. All electrons are taken to have one mean free path λ, which isn't calculated. Correlations that make electrons heavier are left out.", "These are the figures of the magnetic order that is given, and can change much with that order.", "The remaining notes are on the crystal's structure and ground state.", "r²SCAN can give a metal moments that are too large, or that the real one lacks, and can choose the wrong order."], "caution": "The crystal's structure or ground state is in some doubt; see the notes after the results.", "values": {"plasma_frequency_eV": 3.46, "rms_fermi_velocity_1e5_m_per_s": 2.5, "resistivity_times_mean_free_path_1e-16_ohm_m2": 11.8, "spin_polarisation_of_current_percent": -23}, "structure": {"cell": {"a": 3.88}, "sites": [["Fe", "3c", 0, 0.5, 0.5], ["Rh", "1a", 0, 0, 0], ["O", "1b", 0.5, 0.5, 0.5]], "relaxed_in": "r²SCAN", "starting_structure": "a calculated one from the Alexandria database"}, "ground_state": {"method": "r²SCAN", "program": "dft", "energy_above_hull_meV_per_atom": 392, "magnetic_order": "ferromagnetic"}, "notes_on_the_results": {"notes": ["The mean plasma frequency is 2.14 eV for the majority spin and 2.72 eV for the minority spin, which add in squares. In these sums the two spins have 0.10 and 0.76 states per eV and atom, with root-mean-square velocities of 4.50 and 2.09 × 10⁵ m/s. With one relaxation time, the current's spin polarisation is 23%, in favour of the minority spin.", "The remaining notes are on the crystal's structure and ground state.", "The ground state leaves out spin–orbit coupling, which is strong on Rh, and can change or remove the moments, and with them the order and any gap."]}, "run_times": {"this_property": ["r²SCAN single point with band energies, 3 runs (5 atoms, 1,458 k-points, spin-polarised): from 14 s (bands at 60 k-points) to 32 s (bands at 320 k-points) on 4 vCPUs (AMD EPYC), summing to 62 s.", "BoltzTraP2, band interpolation and Boltzmann transport, 2 runs (5 atoms): 9 s (10 bands, 60 irreducible k-points) and 10 s (11 bands, 140 irreducible k-points) on 4 vCPUs (AMD EPYC).", "Together these used 5.4 vCPU-minutes."]}}